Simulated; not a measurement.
{"formula": "Co3Ni12Rh", "space_group": "P4/mmm", "property": "orbital make-up of the electronic states", "method": {"name": "r²SCAN, with Löwdin's projections of the states", "program": "our DFT code", "known_error": "In our tests on 61 crystals, our DFT code and VASP agreed within 0.05 eV on a centre and 1 point on a share nine times in ten, but another choice of orbitals often changes a share by 10 to 60% of itself, and typically moves a centre by 0.1 eV, or by 0.3 for an early metal's d and 0.7 for a metal's p."}, "notes": ["Our DFT code projects the states on free atoms' orbitals, made orthogonal by Löwdin's method, and our own script averages over energy, so counts and shares are approximate.", "A shell's centre is the mean energy of the middle 80% of its filled states, over all its element's atoms, and its marks are the means around their 10% and 90% points. Its count includes its share of the bonds, so a formally empty shell has one too.", "Energies are from the Fermi level, and states are counted down to −12 eV. A shell may have gaps between its marks, so its centre is a mean and needn't be a level. Weight in a distant band can pull a mark far out, and the centre too.", "Densities of states are of both spins, and are converged to about 5%, except beside narrow peaks and in dips. Those at the Fermi level are averaged over about 0.1 eV, so beside a steep edge they take in its tail.", "The rest of the states lies in shells that aren't named, such as most elements' outer s, or in no orbital, as between the atoms. Most metals' empty p shells aren't projected on, so their neighbours' counts and shares take in part of that weight.", "The remaining notes are on the crystal's structure and ground state.", "r²SCAN puts the magnetic metals Cr, Fe and Co too low in energy beside many of their compounds, so one that has been made can seem unstable, most of all where that element is among its competing phases.", "r²SCAN can give a metal moments that are too large, or that the real one lacks, and can choose the wrong order."], "caution": "The crystal's structure or ground state is in some doubt; see the notes after the results.", "values": {"filled_shells": {"Co 3d": {"electrons_per_atom": 7.7, "centre_eV": -3.1, "lower_mark_eV": -5.1, "upper_mark_eV": -0.9}, "Ni 3d": {"electrons_per_atom": 8.8, "centre_eV": -2.46, "lower_mark_eV": -4.5, "upper_mark_eV": -0.9}, "Rh 4d": {"electrons_per_atom": 8.4, "centre_eV": -3.09, "lower_mark_eV": -5.3, "upper_mark_eV": -0.7}}, "states_at_the_fermi_level_per_eV_per_atom": 1.03, "mean_states_per_eV_per_atom_in_ranges_from_the_fermi_level": {"−1.5 to 0 eV": 1.47, "−0.3 to 0 eV": 0.89, "0 to 0.3 eV": 1.28, "0 to 1.5 eV": 0.83}, "shares_at_the_fermi_level_percent": {"Ni 3d": 67, "Co 3d": 19, "Rh 4d": 5, "the rest": 8}, "states_at_the_fermi_level_per_eV_per_atom_of_its_element": {"Co 3d": 1.06, "Ni 3d": 0.93, "Rh 4d": 0.89}}, "structure": {"cell": {"a": 3.553, "c": 13.769}, "sites": [["Co", "1a", 0, 0, 0], ["Co", "2g", 0, 0, 0.2456], ["Ni", "1c", 0.5, 0.5, 0], ["Ni", "1d", 0.5, 0.5, 0.5], ["Ni", "2h", 0.5, 0.5, 0.2459], ["Ni", "4i", 0, 0.5, 0.1229], ["Ni", "4i", 0, 0.5, 0.368], ["Rh", "1b", 0, 0, 0.5]], "relaxed_in": "r²SCAN", "starting_structure": "a calculated one from the Alexandria database"}, "ground_state": {"method": "r²SCAN", "program": "our DFT code", "energy_above_hull_meV_per_atom": 23, "magnetic_order": "ferromagnetic"}, "notes_on_the_results": {"notes": ["Within 1.5 eV of the Fermi level the density of states, per eV and atom and averaged over about 0.1 eV, is highest (2.88) at −1.45 eV. Within 1.5 eV of the Fermi level it is lowest (0.32) at the upper end of that range.", "The remaining notes are on the crystal's structure and ground state.", "The ground state leaves out spin–orbit coupling, which is strong on Rh, and can change or remove the moments, and with them the order and any gap."]}, "run_times": {"this_property": ["Our DFT code, r²SCAN single point with density of states (16 atoms, 300 k-points, 1,805-point k-mesh for the density of states, spin-polarised): 2.1 min on 16 vCPUs (Intel Xeon)."]}}